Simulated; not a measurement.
{"formula": "Mn3GeBr8", "space_group": "R-3m", "property": "effective masses", "method": {"name": "r²SCAN+U+rVV10 without spin–orbit coupling or phonons, as the bare bands' conductivity masses, averaged over each edge's carriers at 300 K", "program": "The DFT code and BoltzTraP2 26.3.1", "known_error": "We have no test on magnets, whose masses depend strongly on the functional and the U."}, "notes": ["A carrier's mass is the harmonic mean over directions.", "The distance to the next band is the least at one k-point, among the states within 0.1 eV of the edge.", "The moments are held in their order, which a real crystal may have lost at 300 K. Another order, even of nearly the same energy, can halve or double a heavy mass.", "These masses can depend strongly on the U, and with the same U two codes differed by a quarter in one of our tests. Real carriers in such a crystal may hop as small polarons, which are left out.", "The remaining notes are on the crystal's structure and ground state.", "In our tests on five chlorides and bromides, the gap in r²SCAN with a U was up to 1.5 eV too narrow.", "r²SCAN+U+rVV10 can choose the wrong magnetic order, or give one to a crystal that really has none."], "structure": {"cell": {"a": 7.806, "c": 18.801}, "sites": [["Mn", "9d", 0.5, 0, 0.5], ["Ge", "3b", 0, 0, 0.5], ["Br", "6c", 0, 0, 0.2469], ["Br", "18h", 0.1615, 0.8385, 0.0848]], "relaxed_in": "r²SCAN+U+rVV10 (U = 1.7 eV on Mn)", "starting_structure": "a calculated one from the Alexandria database"}, "values": {"electron_mass_mₑ": 1.6, "electron_masses_by_direction_mₑ": {"in the ab plane": 1.1, "along c": 19}, "electron_density_of_states_mass_mₑ": 2.1, "effective_density_of_conduction_states_at_300_K_per_cm3": 7.6e+19, "distance_to_the_next_conduction_band_of_its_spin_eV": 0.0, "hole_mass_mₑ": 2.6, "hole_masses_by_direction_mₑ": {"in the ab plane": 1.9, "along c": 7.2}, "hole_density_of_states_mass_mₑ": 6.7, "effective_density_of_valence_states_at_300_K_per_cm3": 4.3e+20, "distance_to_the_next_valence_band_of_its_spin_eV": 0.07}, "ground_state": {"method": "r²SCAN+U+rVV10", "program": "dft", "energy_above_hull_meV_per_atom": 7, "magnetic_order": "antiferromagnetic"}, "notes_on_the_results": {"notes": ["The magnetic cell is twice as large as the crystal's primitive cell. That folds the bands, so the next band can be the same one, brought from another wavevector.", "The remaining notes are on the crystal's structure and ground state.", "The crystal's relaxation began in space group C2/m with 12 atoms in the primitive cell, and ended within 0.03 Å of the higher symmetry of space group R-3m."]}, "run_times": {"this_property": ["r²SCAN+U+rVV10 single point with band energies, 6 runs (24 atoms, 64 k-points, spin-polarised): from 18 s (bands at 28 k-points) to 7.8 min (bands at 320 k-points) on 16 vCPUs, summing to 20 min.", "BoltzTraP2, band interpolation and Boltzmann transport (24 atoms, 14 bands, 446 irreducible k-points): 6 s on 4 vCPUs (AMD EPYC).", "Together these used 5.4 vCPU-hours."]}}